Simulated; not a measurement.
{"formula": "Sr3Au4P2", "space_group": "C2/m", "property": "optical response and colour of a metal", "method": {"name": "r²SCAN", "program": "dft", "known_error": "In our tests on 21 metals, its reflectance near 633 nm missed the measured one by 4 percentage points in the median, but by 19 to 28 in copper, TiN and AuAl₂, and in an earlier test by 38 in VN."}, "notes": ["The spectrum is that of independent particles, without local fields or spin–orbit coupling. The free electrons' damping isn't calculated, but taken as 0.1 eV. The transitions between bands are smeared by 0.1 eV, and their lifetimes, which would smooth peaks and dips, are left out.", "A reflectance is a flat surface's at normal incidence, and the colour is that of its mirror reflection in daylight. They and ε are means over polarisations. The film is free-standing and has that mean ε, and the sunlight is AM1.5G. The sphere is far smaller than the wavelength, and a value for a range is a mean over photon energy.", "r²SCAN puts the filled d bands of Au too high, so any transitions from them begin too low, in a true metal by some tenths of an eV.", "The lowest plasmon is taken as the first energy at which ε₁ rises through zero with an ε₂ under 2, or under 5 if that zero is sharp. The strongest peak of energy loss can lie far higher. Over 8 eV ε₁ often grazes zero, so the plasmon can be many eV wide, and another zero could have counted. Its energy hasn't been tested against measurement."], "values": {"unscreened_plasma_energy_of_free_electrons_eV": 3.73, "least_unscreened_plasma_energy_over_polarisations_eV": 0.66, "polarisation_of_plasmon_and_onset": "in the direction in which the crystal conducts best", "lowest_plasmon_eV": 12.46, "interband_onset_eV": null, "reflectance_percent": {"450 nm": 43, "550 nm": 47, "633 nm": 42, "650 nm": 40}, "permittivity_at_633_nm": {"ε1": 13, "ε2": 14}, "interband_ε2": {"0.5 eV": 4.9, "0.75 eV": 3.4, "1 eV": 3.0, "1.25 eV": 3.6, "1.5 eV": 4.9, "2 eV": 15, "3 eV": 10, "5 eV": 7.0}, "colour_CIELAB": {"L*": 73, "a*": -4, "b*": 2, "C*": 5}, "sunlight_absorbed_by_an_opaque_piece_percent": 57, "daylight_through_a_10_nm_film_percent": 27, "width_of_hyperbolic_range_eV": 0.89, "absorption_of_a_small_sphere_in_water_um2_per_um3": {"400 to 700 nm": 15, "700 to 1350 nm": 7.0}, "mean_interband_ε2_from_800_to_2500_nm": 3.7}, "structure": {"cell": {"a": 11.397, "b": 4.419, "c": 8.865, "beta": 105.41}, "sites": [["Sr", "2a", 0, 0, 0], ["Sr", "4i", 0.335, 0, 0.3402], ["Au", "4i", 0.0566, 0, 0.3763], ["Au", "4i", 0.2828, 0, 0.9277], ["P", "4i", 0.3934, 0, 0.7185]], "relaxed_in": "r²SCAN", "starting_structure": "a calculated one from the Alexandria database"}, "ground_state": {"method": "r²SCAN", "program": "dft", "energy_above_hull_meV_per_atom": 23, "magnetic_order": "none"}, "notes_on_the_results": {"notes": ["The free electrons' plasma energy is 3.73 eV (5.0 at 28° from c, 4.0 along b and 0.7 at 43° from a). The plasmon is given for light polarised in the direction in which the crystal conducts best. That polarisation's ε₁ first rises through zero at 1.43 eV, but with an ε₂ of 6.7 that is too damped to count as a plasmon. The lowest zero that is sharp, or has little loss, is the plasmon at 12.46 eV.", "Up to 8 eV, the mean ε₂ of the transitions between bands has a local peak of 17 at 2.2 eV. For light polarised in the direction in which the crystal conducts best, the ε₂ of the transitions between bands is already over 1 at 0.3 eV, the lowest energy that is looked at, so no onset is given. A clear window, in which it stays under 1 just above the plasmon, is looked for only where the plasmon lies under 5 eV.", "At 633 nm, by axis, ε is 7.3 + 9.0i at 16° from c, 14 + 8.8i at 32° from a and 17 + 24i along b. Depending on the polarisation, the reflectance runs from 35 to 52%, a contrast of 18 points by the unrounded values.", "Between 0.5 and 5 eV, a small sphere of it in water absorbs with its most prominent peak at 1.28 eV, where its cross-section for each volume is 9.0 μm² per μm³ and ε is −3.3 + 6.2i for the polarisation that absorbs most. By 5 eV that cross-section has risen further, to 54. The sphere's plasmon needs ε₁ near −3.5 and a small ε₂.", "From 0.3 eV, the lowest energy that is looked at, to 1.19 eV the crystal is hyperbolic: ε₁ is negative for one polarisation and positive for another, and in both larger in size than ε₂. The loss matters least at 0.64 eV, where ε is −52 + 16i at 28° from c and 9.3 + 1.0i at 43° from a. Its upper end is set by the negative ε₁, and just beyond it ε is −5.7 + 6.1i at 27° from c."]}, "run_times": {"this_property": ["r²SCAN single point with independent-particle optics (9 atoms, 300 k-points, 135 bands, k·p interpolation between the k-points): 2.5 min on 4 vCPUs (AMD EPYC)."]}}